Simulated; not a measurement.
{"formula": "CoMnO4", "space_group": "Pmc2_1", "property": "effective masses", "method": {"name": "r²SCAN+U+rVV10 without spin–orbit coupling or phonons, as the bare bands' conductivity masses, averaged over each edge's carriers at 300 K", "program": "The DFT code and BoltzTraP2 26.3.1"}, "notes": ["The layers lie in the ab plane.", "A carrier's mass is the harmonic mean over directions.", "The distance to the next band is the least at one k-point, among the states within 0.1 eV of the edge.", "A density-of-states mass is that of one band with both spins which would hold as many carriers.", "The moments are held in their order, which a real crystal may have lost at 300 K. Another order, even of nearly the same energy, can halve or double a heavy mass.", "These masses can depend strongly on the U, and with the same U two codes differed by a quarter in one of our tests. Real carriers in such a crystal may hop as small polarons, which are left out.", "Coordinates of k are in the reciprocal axes of the conventional cell.", "The remaining notes are on the crystal's structure and ground state.", "In our tests on oxides, the gap in r²SCAN with a U missed measured ones by 0.5 eV on average, and was about as often too wide as too narrow.", "r²SCAN+U+rVV10 can choose the wrong magnetic order, or give one to a crystal that really has none."], "caution": "Some of these results are doubtful; see the notes after them.", "structure": {"cell": {"a": 2.845, "b": 4.896, "c": 8.76}, "sites": [["Co", "2a", 0, 0.1686, 0], ["Mn", "2b", 0.5, 0.3313, 0.5002], ["O", "2a", 0, 0.162, 0.3923], ["O", "2a", 0, 0.4992, 0.1081], ["O", "2b", 0.5, 0.0054, 0.107], ["O", "2b", 0.5, 0.3321, 0.8929]], "relaxed_in": "r²SCAN+U+rVV10 (U = 2.3 eV on Co and 1.7 eV on Mn)", "starting_structure": "a calculated one from the Materials Project"}, "values": {"electron_mass_mₑ": 1.4, "electron_masses_by_direction_mₑ": {"along a": 1.1, "along b": 1.4, "along c": 1.9}, "electron_mass_within_layers_mₑ": 1.2, "electron_density_of_states_mass_mₑ": 1.2, "effective_density_of_conduction_states_at_300_K_per_cm3": 3.3e+19, "conduction_bottom_at": "zone-boundary point k = (0, 0.5, 0)", "distance_to_the_next_conduction_band_of_its_spin_eV": 0.13, "distance_to_the_conduction_bottom_of_the_other_spin_eV": 0.15, "hole_mass_mₑ": 3.9, "hole_masses_by_direction_mₑ": {"along b": 3.2, "along c": 4.4, "along a": 4.5}, "hole_mass_within_layers_mₑ": 3.7, "hole_density_of_states_mass_mₑ": 6.4, "effective_density_of_valence_states_at_300_K_per_cm3": 4e+20, "valence_top_at": "near k = (0.06, 0.36, 0)", "distance_to_the_next_valence_band_of_its_spin_eV": 0.03, "distance_to_the_valence_top_of_the_other_spin_eV": 0.14}, "ground_state": {"method": "r²SCAN+U+rVV10", "program": "dft", "energy_above_hull_meV_per_atom": 145, "magnetic_order": "ferromagnetic"}, "notes_on_the_results": {"notes": ["HSE06 puts the conduction bottom at zone-boundary point k = (0.5, 0.5, 0), so the electrons' masses may differ from these.", "The remaining notes are on the crystal's structure and ground state.", "The crystal's relaxation moved far from the starting structure.", "The crystal's relaxation began in space group P2_1 with 12 atoms in the primitive cell, and ended within 0.03 Å of the higher symmetry of space group Pmc2_1.", "Another structure of this formula, one from the Materials Project in space group Cmmm, lies 53 meV per atom below the crystal."], "on_the_method": {"known_error": "We have no test on magnets or on bands as narrow as its holes', whose masses depend strongly on the functional and the U, and whose real carriers often hop as small polarons."}}, "run_times": {"this_property": ["r²SCAN+U+rVV10 single point with band energies, 7 runs (12 atoms, 324 k-points, spin-polarised): from 13 s (bands at 2 k-points) to 41 s (bands at 320 k-points) on 16 vCPUs (AMD EPYC), summing to 3.2 min.", "BoltzTraP2, band interpolation and Boltzmann transport (12 atoms, 12 bands, 609 irreducible k-points): 51 s on 4 vCPUs (AMD EPYC).", "Together these used 55 vCPU-minutes."]}}